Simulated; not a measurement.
{"title": "Infrared bands before and after a step. First ligand exchange, on β-Si₃N₄(0001) with 6.0 OH and 6.0 NH per nm²: SiMe₃(NMe₂) binds at O–H and loses NMe₂ as HNMe₂", "sort": "first ligand exchange", "process": "Steps of this sort occur in an inhibitor's adsorption for area-selective deposition. These molecules and this surface are one of many combinations that were calculated for comparison, and need not be a working process.", "equation": "O–H* + SiMe₃(NMe₂) → O–SiMe₃* + HNMe₂", "notation": "A star marks what is bound to the surface. Me is methyl and NMe₂ is dimethylamido.", "surface": "β-Si₃N₄(0001) with 6.0 OH and 6.0 NH per nm²", "molecules": ["SiMe₃(NMe₂), (dimethylamino)trimethylsilane (DMATMS)", "HNMe₂, dimethylamine"], "series": [{"series": "on several surfaces: SiMe₃(NMe₂) binds at X–H and loses NMe₂ as HNMe₂", "what_changes": "the surface", "here": "β-Si₃N₄(0001) with 6.0 OH and 6.0 NH per nm²"}], "method": {"structures": "The slab was cut from the bulk crystal, with five atomic planes. Its lowest layers are held at the bulk's places, and their cut bonds are capped with H. Its top was annealed with the learned potential PET-MAD-S 1.6, and r²SCAN+rVV10 then chose among several forms. The cell has r²SCAN+rVV10's own lattice constants. The crystal's own narrow channels run straight through the slab, to its held back. Its lowest empty level lies at its back. A learned potential (or in a few steps a rule) proposed the step's product, and r²SCAN+rVV10 in our DFT code relaxed it and the surface before the step. Lower forms may exist. The periodic cell is 13.16 by 13.16 Å at 120°, with about 10 Å of vacuum along z. For this record each method relaxed all but the 60 held atoms again, in that same cell, by our quasi-Newton optimiser on VASP's forces, to 0.015 eV/Å unless a doubt says otherwise.", "dft": "Plane-wave PAW DFT in VASP 6.6.1, with a cutoff of 520 eV, the Γ point alone, Gaussian smearing of 0.01 eV, a dipole correction, and no spin unless a note says so. A value is r²SCAN+rVV10's unless it names another method.", "vibrations": "Each method's force constants are from central differences of its forces, at ±0.03 Å, or ±0.015 Å for an H on C, N, O, F or another H. Only the atoms whose positions are listed move: the added and the reacting groups, some other groups whose bond to H the step stretches, shortens or turns, and some of the atoms that hold them. The others are held in place, and atoms that a translation of the slab relates share their constants.", "bands": "A band gathers nearby modes with one assignment, and gives their summed intensity and their mean wavenumber, weighted by the intensities of r²SCAN+rVV10's modes. Another method's modes, and those with every moving H replaced by D, are matched by overlap, and left out where that is poor. Modes under 300 cm⁻¹ aren't given, nor the slab's own, nor most that are dark because like groups move out of phase. A band's coupling is the kinetic energy that the held neighbours would have as free masses, as a share of its own. It's stated from 4%, where the band is less sure, and the band is left out from 8%, or from 30% for a ligand's own motion. Some that are given still lie among the slab's own phonons, and would mix with them.", "assignments": "Our code makes the assignments, by each bond's share of the potential energy and the bends' kinetic energies. Shares are rough for bends, and for bonds in a ring or a bridge, so a name with a share under half is unsure too. “On” lists a group's bonded neighbours, and a dash says nothing of a bond's order. Symmetric and antisymmetric compare a bridge's bonds to like atoms, and otherwise the like bonds of the atom that is named first. A skeletal bend changes the directions of the named atom's bonds to heavy atoms. Its share is scaled down above 1100 cm⁻¹, where such motion is mostly recoil. A group is called hydrogen-bonded if its H points towards a C, N, O or F within 2.2 Å, and weakly so within 2.6 Å. Those limits are 2.3 and 2.9 Å for a heavier chalcogen or halogen, and 1.8 and 2.05 Å for a hydride. A force constant is the Cartesian one between the bond's two atoms, along the bond, and not a valence one.", "intensities": "An intensity is the usual double-harmonic one, per mole of cells, for only the named directions of the field. The normal one is from the slope of the whole cell's dipole, so it includes the slab's screening, and is that for a field in the vacuum. That slope is found from the forces in fields of ±0.1 V/Å in PBEsol, and otherwise from the displacements. The in-plane one sums both directions, from PBEsol's Born charges by perturbation theory, with no dipole correction. These are rough on so few k-points, and what their sum misses zero by is taken off the slab's own heavy atoms. ", "anharmonicity": "“With anharmonicity” is an estimate for stretches of H, which takes each bond as a Morse oscillator whose exponent is from DFT's forces at ±0.06 Å, with one exponent for all of a carbon's H. It's rough for hydrogen-bonded groups."}, "known_errors": ["Against 27 measured bands of groups on oxides and nitrides, mostly as powders or films, r²SCAN+rVV10's wavenumbers (with anharmonicity for stretches of H, and otherwise harmonic) are a median 1.5% off, or 27 cm⁻¹, with 11 too high. 25 are within 6%, and the worst is 9% off. Of 24 differences of 20 cm⁻¹ or more between like bands, 19 have the right sign, and their median error is 60%. 2 more measured bands couldn't be matched with a calculated one. 1 hadn't finished, and couldn't turn the verdict. That missed our marks, which were a median of 2.5%, nine in ten within 6%, four signs in five, and differences to 50%.", "Intensities weren't checked on surfaces. In 21 measured bands of 8 small gases, r²SCAN+rVV10's are a median 18% off, and lie between 0.7 and 1.6 times the measured ones, which are themselves unsure by 10 to 20%.", "On 10 structures, letting one more shell of atoms move moved the bands above 1200 cm⁻¹ by a median of under 0.1% (at most 0.9%), and moved or split the lower ones by a median 0.7% (at most 7.4%). The former's intensities of over 10 km/mol changed by a median of under 1% (at most 87%).", "On 10 structures, a cutoff of 800 eV with finer grids (or on a metal a finer k-mesh and semicore shells) moved the bands above 1200 cm⁻¹ by a median 0.4% (at most 0.9%), and moved or split the lower ones by a median 0.2% (at most 2.1%). The former's intensities of over 10 km/mol changed by a median 3% (at most 25%).", "Wavenumbers are unscaled, and are for this one structure at rest, with its periodic images moving in phase. Overtones, Fermi resonances, line widths, temperature, other conformers and sites, and coupling to groups that are held are all left out."], "before_the_step": {"moving_atoms": "Si₂NH₃O₂", "modes_given": "9 of 24", "bands": [{"assignment": "O–H stretch of hydrogen-bonded OH on Si", "at": "O133 O140", "modes": 2, "harmonic_per_cm": {"r²SCAN+rVV10": 3613, "rev-vdW-DF2": 3446, "PBEsol": 3273}, "range_per_cm": [3607, 3615], "by_field_per_cm": {"normal": 3607, "in_plane": 3613}, "with_anharmonicity_per_cm": 3399, "harmonic_with_D_per_cm": 2629, "bond_Å": {"r²SCAN+rVV10": 0.971, "rev-vdW-DF2": 0.984, "PBEsol": 0.995}, "force_constant_eV_per_Å2": 44.2, "hydrogen_bond": "2.01 Å from H to N"}, {"assignment": "N–H stretch of hydrogen-bonded NH on two Si", "at": "N103", "modes": 1, "harmonic_per_cm": {"r²SCAN+rVV10": 3406, "rev-vdW-DF2": 3279, "PBEsol": 3222}, "with_anharmonicity_per_cm": 3240, "harmonic_with_D_per_cm": 2488, "bond_Å": {"r²SCAN+rVV10": 1.021, "rev-vdW-DF2": 1.032, "PBEsol": 1.038}, "force_constant_eV_per_Å2": 38.5, "hydrogen_bond": "2.20 Å from H to O"}, {"assignment": "bend of NH on two Si", "at": "N103", "modes": 1, "harmonic_per_cm": {"r²SCAN+rVV10": 1192, "rev-vdW-DF2": 1167, "PBEsol": 1164}}, {"assignment": "bend of OH on Si", "at": "O133 O140", "modes": 2, "harmonic_per_cm": {"r²SCAN+rVV10": 990, "rev-vdW-DF2": 983, "PBEsol": 1039}, "range_per_cm": [983, 998], "by_field_per_cm": {"normal": 995, "in_plane": 989}, "harmonic_with_D_per_cm": 755}, {"assignment": "Si–O stretch of OH on Si", "at": "O133 O140", "modes": 2, "harmonic_per_cm": {"r²SCAN+rVV10": 920, "rev-vdW-DF2": 891, "PBEsol": 913}, "range_per_cm": [917, 923], "harmonic_with_D_per_cm": 918, "bond_Å": {"r²SCAN+rVV10": 1.632, "rev-vdW-DF2": 1.645, "PBEsol": 1.638}, "force_constant_eV_per_Å2": 26.0}, {"assignment": "bend of NH on two Si", "at": "N103", "share_percent": 73, "mixed_with": "torsion of OH on Si (18%)", "modes": 1, "harmonic_per_cm": {"r²SCAN+rVV10": 814, "rev-vdW-DF2": 818, "PBEsol": 855}, "harmonic_with_D_per_cm": 610}], "strongest_left_out_for_their_coupling": ["symmetric Si–N stretch of NH on two Si", "antisymmetric Si–N stretch of NH on two Si", "torsion of OH on Si", "skeletal bend at NH on two Si"], "agreement": "rev-vdW-DF2's wavenumbers lie a mean 2.3% below r²SCAN+rVV10's, and it agrees on the order of 3 of 3 pairs of bands 20 to 200 cm⁻¹ apart. PBEsol's wavenumbers lie a mean 1.3% below r²SCAN+rVV10's, and it agrees on the order of 3 of 3 pairs of bands 20 to 200 cm⁻¹ apart.", "positions_Å": "Si85 1.54 2.22 11.76; Si89 -2.69 0.22 11.76; N103 2.18 -1.06 11.72; H127 2.95 -1.16 12.38; O133 2.06 1.39 13.07; H136 1.87 0.44 13.00; O140 -2.24 1.09 13.07; H143 -1.32 1.40 13.01"}, "after_the_step": {"moving_atoms": "Si₃C₃H₁₁NO₂", "modes_given": "33 of 60", "bands": [{"assignment": "N–H stretch of weakly hydrogen-bonded NH on two Si", "at": "N103", "modes": 1, "harmonic_per_cm": {"r²SCAN+rVV10": 3530, "rev-vdW-DF2": 3431, "PBEsol": 3435}, "with_anharmonicity_per_cm": 3374, "harmonic_with_D_per_cm": 2578, "bond_Å": {"r²SCAN+rVV10": 1.013, "rev-vdW-DF2": 1.022, "PBEsol": 1.024}, "force_constant_eV_per_Å2": 41.1, "hydrogen_bond": "2.32 Å from H to O"}, {"assignment": "O–H stretch of hydrogen-bonded OH on Si", "at": "O140", "modes": 1, "harmonic_per_cm": {"r²SCAN+rVV10": 3523, "rev-vdW-DF2": 3345, "PBEsol": 3182}, "with_anharmonicity_per_cm": 3296, "harmonic_with_D_per_cm": 2564, "bond_Å": {"r²SCAN+rVV10": 0.975, "rev-vdW-DF2": 0.989, "PBEsol": 1.0}, "force_constant_eV_per_Å2": 42.2, "hydrogen_bond": "1.94 Å from H to N"}, {"assignment": "antisymmetric C–H stretch of CH₃ on Si", "at": "C152 C156 C160", "modes": 6, "harmonic_per_cm": {"r²SCAN+rVV10": 3089, "rev-vdW-DF2": 3006, "PBEsol": 3030}, "range_per_cm": [3081, 3101], "with_anharmonicity_per_cm": 2962, "harmonic_with_D_per_cm": 2283, "normal_intensity_km_per_mol": {"r²SCAN+rVV10": 16, "rev-vdW-DF2": 13, "PBEsol": 5.8}, "in_plane_intensity_km_per_mol": {"PBEsol": 5.2}, "bond_Å": {"r²SCAN+rVV10": 1.095, "rev-vdW-DF2": 1.103, "PBEsol": 1.104}, "force_constant_eV_per_Å2": 30.0}, {"assignment": "symmetric C–H stretch of CH₃ on Si", "at": "C152 C156 C160", "modes": 3, "harmonic_per_cm": {"r²SCAN+rVV10": 3006, "rev-vdW-DF2": 2930, "PBEsol": 2942}, "with_anharmonicity_per_cm": 2879, "harmonic_with_D_per_cm": 2161, "normal_intensity_km_per_mol": {"r²SCAN+rVV10": 2.2, "rev-vdW-DF2": 2.7, "PBEsol": 2.2}, "in_plane_intensity_km_per_mol": {"PBEsol": 4.9}, "bond_Å": {"r²SCAN+rVV10": 1.095, "rev-vdW-DF2": 1.103, "PBEsol": 1.104}, "force_constant_eV_per_Å2": 29.9}, {"assignment": "antisymmetric deformation of CH₃ on Si", "at": "C152 C156 C160", "modes": 6, "harmonic_per_cm": {"r²SCAN+rVV10": 1455, "rev-vdW-DF2": 1416, "PBEsol": 1392}, "range_per_cm": [1438, 1464], "by_field_per_cm": {"normal": 1463, "in_plane": 1447}, "harmonic_with_D_per_cm": 1050, "normal_intensity_km_per_mol": {"r²SCAN+rVV10": 12, "rev-vdW-DF2": 12, "PBEsol": 14}, "in_plane_intensity_km_per_mol": {"PBEsol": 12}}, {"assignment": "umbrella of CH₃ on Si", "at": "C152 C156 C160", "modes": 3, "harmonic_per_cm": {"r²SCAN+rVV10": 1277, "rev-vdW-DF2": 1249, "PBEsol": 1223}, "range_per_cm": [1274, 1285], "by_field_per_cm": {"normal": 1283, "in_plane": 1276}, "harmonic_with_D_per_cm": 1015, "normal_intensity_km_per_mol": {"r²SCAN+rVV10": 15, "rev-vdW-DF2": 13, "PBEsol": 15}, "in_plane_intensity_km_per_mol": {"PBEsol": 87}}, {"assignment": "bend of NH on two Si", "at": "N103", "mixed_with": "antisymmetric Si–N stretch of NH on two Si (18%)", "modes": 1, "harmonic_per_cm": {"r²SCAN+rVV10": 1184, "rev-vdW-DF2": 1155, "PBEsol": 1137}}, {"assignment": "antisymmetric Si–O stretch of O on two Si", "at": "O133", "modes": 1, "harmonic_per_cm": {"r²SCAN+rVV10": 1054, "PBEsol": 1005}, "harmonic_with_D_per_cm": 1051, "bond_Å": {"r²SCAN+rVV10": 1.638, "rev-vdW-DF2": 1.654, "PBEsol": 1.653}, "force_constant_eV_per_Å2": 23.3}, {"assignment": "bend of OH on Si", "at": "O140", "share_percent": 77, "modes": 1, "harmonic_per_cm": {"r²SCAN+rVV10": 1018, "PBEsol": 1066}, "harmonic_with_D_per_cm": 778, "normal_intensity_km_per_mol": {"r²SCAN+rVV10": 0.0, "PBEsol": 64}}, {"assignment": "Si–O stretch of OH on Si", "at": "O140", "modes": 1, "harmonic_per_cm": {"r²SCAN+rVV10": 918, "rev-vdW-DF2": 888, "PBEsol": 906}, "harmonic_with_D_per_cm": 915, "bond_Å": {"r²SCAN+rVV10": 1.634, "rev-vdW-DF2": 1.646, "PBEsol": 1.64}, "force_constant_eV_per_Å2": 25.6}, {"assignment": "rock of CH₃ on Si", "at": "C152 C156 C160", "share_percent": 73, "modes": 3, "harmonic_per_cm": {"r²SCAN+rVV10": 861, "rev-vdW-DF2": 843, "PBEsol": 835}, "range_per_cm": [854, 871], "by_field_per_cm": {"normal": 870, "in_plane": 859}, "harmonic_with_D_per_cm": 751}, {"assignment": "rock of CH₃ on Si", "at": "C152 C156 C160", "share_percent": 60, "mixed_with": "antisymmetric Si–C stretch of CH₃ on Si (30%)", "modes": 2, "harmonic_per_cm": {"r²SCAN+rVV10": 764, "rev-vdW-DF2": 750, "PBEsol": 742}, "range_per_cm": [760, 768], "harmonic_with_D_per_cm": 623, "normal_intensity_km_per_mol": {"r²SCAN+rVV10": 0.3, "rev-vdW-DF2": 0.6, "PBEsol": 0.2}}, {"assignment": "antisymmetric Si–C stretch of CH₃ on Si", "at": "C152 C156", "share_percent": 46, "mixed_with": "rock of CH₃ on Si (44%)", "modes": 1, "harmonic_per_cm": {"r²SCAN+rVV10": 692, "rev-vdW-DF2": 674, "PBEsol": 669}, "harmonic_with_D_per_cm": 558, "bond_Å": {"r²SCAN+rVV10": 1.859, "rev-vdW-DF2": 1.87, "PBEsol": 1.864}, "force_constant_eV_per_Å2": 15.3}, {"assignment": "rock of CH₃ on Si", "at": "C152 C156 C160", "share_percent": 47, "mixed_with": "torsion of OH on Si (23%)", "coupling_percent": 8, "modes": 3, "harmonic_per_cm": {"r²SCAN+rVV10": 674, "rev-vdW-DF2": 664}, "range_per_cm": [665, 689], "harmonic_with_D_per_cm": 510}], "strongest_left_out_for_their_coupling": ["bend of NH on two Si", "symmetric Si–C stretch of CH₃ on Si", "antisymmetric Si–N stretch of NH on two Si", "symmetric Si–O stretch of O on two Si", "symmetric Si–N stretch of NH on two Si", "skeletal bend at Si on three C and O"], "agreement": "rev-vdW-DF2's wavenumbers lie a mean 2.6% below r²SCAN+rVV10's, and it agrees on the order of 10 of 10 pairs of bands 20 to 200 cm⁻¹ apart. PBEsol's wavenumbers lie a mean 3.0% below r²SCAN+rVV10's, and it agrees on the order of 14 of 15 pairs of bands 20 to 200 cm⁻¹ apart."}, "difference_spectrum": {"about": "r²SCAN+rVV10's harmonic spectrum of the moving groups alone, after the step less before, for a field along the normal, with Gaussian lines 20 cm⁻¹ wide at half height. These are its largest peaks above 1120 cm⁻¹ that come from the bands given, each as the km/mol of one line of the same height. A band that only shifts makes a loss beside a gain, though one of the two can be too low or too weak to be listed. Gases aren't included. Nor are any groups that were held, whose intensities can change by as much or more, as an adsorbate screens or turns them.", "peaks": [{"per_cm": 3607, "mostly": "O–H stretch of hydrogen-bonded OH on Si"}, {"per_cm": 3529, "mostly": "N–H stretch of weakly hydrogen-bonded NH on two Si"}, {"per_cm": 3406, "mostly": "N–H stretch of hydrogen-bonded NH on two Si"}, {"per_cm": 3087, "gain": 13, "mostly": "antisymmetric C–H stretch of CH₃ on Si"}, {"per_cm": 3007, "gain": 2.2, "mostly": "symmetric C–H stretch of CH₃ on Si"}, {"per_cm": 1464, "mostly": "antisymmetric deformation of CH₃ on Si"}, {"per_cm": 1283, "mostly": "umbrella of CH₃ on Si"}, {"per_cm": 1199, "mostly": "bend of NH on two Si"}, {"per_cm": 1181, "mostly": "bend of NH on two Si"}], "held_groups": "By PBEsol's forces in fields of ±0.1 V/Å, and with each bond as a local mode, the held bonds' stretches' summed normal intensity goes from 105 to 105 km/mol for 8 N–H and from 121 to 126 km/mol for 7 O–H."}, "run_times": ["r²SCAN+rVV10 relaxation in VASP, after a rough warm-up in PBEsol, 2 runs (150 to 162 atoms): 456 to 684 s each on 32 vCPUs (AMD EPYC, Intel Xeon).", "r²SCAN+rVV10 force constants and dipole derivatives by finite differences in VASP, after a rough warm-up in PBEsol, 10 runs (150 to 162 atoms): 1,646 to 7,142 s each on 32 vCPUs (AMD EPYC, Intel Xeon).", "rev-vdW-DF2 relaxation in VASP, after a rough warm-up in PBEsol, 2 runs (150 to 162 atoms): 680 to 1,364 s each on 16 vCPUs (AMD EPYC).", "rev-vdW-DF2 force constants and dipole derivatives by finite differences in VASP, after a rough warm-up in PBEsol, 8 runs (150 to 162 atoms): 871 to 9,809 s each on 16 vCPUs (AMD EPYC, Intel Xeon).", "PBEsol relaxation in VASP, after a rough warm-up in PBEsol, 2 runs (150 to 162 atoms): 785 to 920 s each on 16 vCPUs (AMD EPYC).", "PBEsol force constants and dipole derivatives by finite differences in VASP, after a rough warm-up in PBEsol, 8 runs (150 to 162 atoms): 464 to 3,566 s each on 16 vCPUs (AMD EPYC, Intel Xeon).", "PBEsol Born charges by perturbation theory in VASP, after a rough warm-up in PBEsol, 2 runs (150 to 162 atoms): 3,894 to 4,478 s each on 16 vCPUs (AMD EPYC, Intel Xeon).", "PBEsol forces in two fields along the normal in VASP, after a rough warm-up in PBEsol, 2 runs (150 to 162 atoms): 366 to 571 s each on 16 vCPUs (AMD EPYC)."]}